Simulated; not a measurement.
{"formula": "AgCuIn2Se4", "space_group": "I-4", "property": "surface energy and band edges", "of": {"face": "(1 0 1)", "terminations": ["Ag, with Se at 0.71 Å beneath it as cut", "Se, with In at 0.77 Å, Se at 1.55 Å and In at 2.09 Å beneath it as cut"]}, "method": {"name": "r²SCAN+rVV10 on a slab, with HSE06 for the band edges that are marked so", "program": "dft", "known_error": "In our tests on ten faces, ionisation energies were on average 0.4 eV off in HSE06 and 0.8 in r²SCAN, and up to 1.1 and 1.7 too low (MgO), and seven faces' affinities 0.3 and 0.4 eV off on average, and up to 0.9 and 1.2; the surface energy is untested."}, "notes": ["Those differ slightly, which adds to the error of any difference between the runs, and can by itself fail a check.", "The cut breaks 5.1 Ag–Se (2.62 Å), 2.6 Cu–Se (2.41 Å) and 2.6 In–Se (2.61 Å) bonds per nm², for the two new faces together.", "The slab's two sides differ, so its energy and stress are their means, and any pair of numbers is in the order of the terminations.", "The slab is bare and stoichiometric. A learned potential (PET-OMat) chose its cut and starting positions, from which r²SCAN+rVV10 relaxed it, with its middle held. A reconstruction may have been missed.", "The remaining notes are on the crystal's structure and ground state.", "r²SCAN+rVV10 puts Cu's and Ag's filled d levels too high, so such a compound's gap is typically 0.6 to 1.1 eV too narrow, and can close."], "caution": "Some of these results are doubtful; see the notes after them.", "structure": {"cell": {"a": 5.911, "c": 11.831}, "sites": [["Ag", "2a", 0, 0, 0], ["Cu", "2c", 0, 0.5, 0.25], ["In", "2b", 0, 0, 0.5], ["In", "2d", 0, 0.5, 0.75], ["Se", "8g", 0.2338, 0.263, 0.3678]], "relaxed_in": "r²SCAN+rVV10", "starting_structure": "a calculated one from the Materials Project", "slab": {"atoms": 32, "thickness_A": 21.2, "surface_cell": {"a": 5.91, "b": 7.24, "gamma": 114.1}}}, "values": {"mean_surface_energy_J_per_m2": 0.51, "ionisation_energy_eV": [5.2, 5.34], "electron_affinity_eV": [5.09, 5.23], "ionisation_energy_hse06_eV": [5.67, 5.82], "electron_affinity_hse06_eV": [4.85, 5.0], "mean_tensile_surface_stress_averaged_over_directions_N_per_m": 0.1, "outer_atoms_move_out_from_slab_middle_A": [{"Ag": -0.97}, {"Se": -0.17}]}, "ground_state": {"method": "r²SCAN+rVV10", "program": "dft", "energy_above_hull_meV_per_atom": 4, "magnetic_order": "none"}, "notes_on_the_results": {"notes": ["Relaxing moves Ag atoms by up to 1.1 Å, so the values are of a face that has rearranged, and may no longer end as it was cut.", "Another cut of this face gives 0.5 J/m², as the mean of its two sides."]}, "run_times": {"this_property": ["The learned potential PET-OMat, first guess at the structure, which DFT may not use (8 atoms): 10 s on 4 vCPUs (AMD EPYC).", "The learned potential PET-OMat, screening and relaxations of candidate slabs, 3 runs (at most 128 atoms): from 89 s (1 face) to 6.2 min (14 faces) on 16 vCPUs (AMD EPYC), summing to 9.5 min.", "r²SCAN+rVV10 single point, 26 runs: from 12 s (16 atoms, 90 k-points) to 3.4 min (64 atoms, 50 k-points, cell with vacuum) on 16 vCPUs (AMD EPYC), summing to 29 min.", "r²SCAN+rVV10 single point, 2 runs (8 atoms): 28 s (144 k-points) and 29 s (140 k-points) on 4 vCPUs (AMD EPYC).", "r²SCAN+rVV10 relaxation in a fixed cell, 10 runs (cell with vacuum): from 51 s (24 atoms, 16 k-points, 5 steps) to 3.5 min (64 atoms, 8 k-points, 8 steps) on 16 vCPUs (AMD EPYC), summing to 18 min.", "r²SCAN+rVV10 single point with band energies, 5 runs (cell with vacuum): from 69 s (32 atoms, 20 k-points, bands at 29 k-points) to 4.4 min (64 atoms, 15 k-points, bands at 22 k-points) on 16 vCPUs (AMD EPYC), summing to 13 min.", "r²SCAN+rVV10 single point with band energies, 2 runs (8 atoms, bands at 1 k-point): 9 s (75 k-points) and 12 s (5×5×5 k-mesh) on 4 vCPUs (AMD EPYC).", "HSE06 single point (8 atoms, 75 k-points): 21 s on 16 vCPUs (AMD EPYC).", "HSE06 single point, 4 runs: from 52 s (8 atoms, 75 k-points) to 12 min (24 atoms, 9 k-points, cell with vacuum) on 16 vCPUs (AMD EPYC), summing to 34 min.", "HSE06 single point, 2 runs (48 atoms, cell with vacuum): 30 min (4 k-points) and 39 min (6 k-points) on 32 vCPUs (AMD EPYC).", "HSE06 single point with band energies (8 atoms, 75 k-points, bands at 3 k-points): 45 s on 16 vCPUs (AMD EPYC).", "Together these used 65 vCPU-hours.", "These runs were for 5 cuts of its faces together."]}}